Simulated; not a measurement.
{"formula": "Na2NpSnO6", "space_group": "P2_1/c", "property": "relaxed structure and formation energy", "method": {"name": "r²SCAN", "program": "dft", "known_error": "On compounds of Pa to Cm in our tests, with or without rVV10, it missed over 50 measured formation enthalpies by 0.07 to 0.08 eV per atom and 147 volumes by 2.2% on average."}, "notes": ["A learned potential took the relaxation's first steps, and DFT finished it. No distortion of lower symmetry was looked for, except any that an order of spins or orbitals brings, so the crystal may be unstable against one.", "The values with spin–orbit coupling rest on a further run, with no atom moved and the spins started along c. All the others leave it out. With Pa to Cm we haven't tested the coupling's effect on the formation energy against measurement, and it can differ much between functionals and between programs.", "The hull is built from a list of measured and predicted phases of these elements, in the same method. Most of those were relaxed by a learned potential and then loosely by DFT, which in a few left the potential's cell as it was.", "In our tests the cohesive energies of Th to Cm missed by up to 1 eV per atom.", "A label such as O1 counts that element's sites, in the structure's order.", "The formation energy is relative to bcc Na, α-Np, grey Sn and O₂ molecules.", "Our list of phases has no other structure of this formula, so none was compared.", "A partly filled 5f shell has several states in r²SCAN, and a calculation can end in one that is up to 0.1 eV per atom above the lowest, with another gap and another ranking of the magnetic orders.", "The moments on neptunium are the spins alone, without the orbital moment, which opposes the spin and is usually as large or larger. The real moments on neptunium, and their order, may be quite different, or they may vanish.", "Neptunium has no stable isotope, so this crystal is radioactive.", "With spin–orbit coupling a gap in r²SCAN is usually too narrow, so it needn't be nearer the real one than the gap without.", "r²SCAN can choose the wrong magnetic order, or give one to a crystal that really has none."], "structure": {"cell": {"a": 5.584, "b": 5.698, "c": 9.733, "beta": 124.9}, "sites": [["Na", "4e", 0.259, 0.0372, 0.7506], ["Np", "2a", 0, 0, 0], ["Sn", "2d", 0.5, 0, 0.5], ["O", "4e", 0.1606, 0.0259, 0.2502], ["O", "4e", 0.25, 0.7059, 0.0469], ["O", "4e", 0.3425, 0.2055, 0.0457]], "relaxed_in": "r²SCAN", "before_relaxation": {"source": "a calculated one from the Alexandria database", "space_group": "P2_1/c", "cell": {"a": 5.667, "b": 5.77, "c": 9.87, "beta": 124.95}, "sites": [["Na", "4e", 0.2576, 0.0322, 0.7505], ["Np", "2a", 0, 0, 0], ["Sn", "2d", 0.5, 0, 0.5], ["O", "4e", 0.1634, 0.0231, 0.2491], ["O", "4e", 0.2495, 0.7091, 0.0448], ["O", "4e", 0.3366, 0.207, 0.0436]]}}, "values": {"formation_energy_eV_per_atom": -2.406, "energy_above_hull_meV_per_atom": 29, "cohesive_energy_eV_per_atom": 5.09, "band_gap_eV": 1.98, "gap_is_direct": true, "least_direct_gap_eV": 1.98, "density_g_per_cm3": 6.51, "volume_Å3_per_atom": 12.7, "magnetic_order": "antiferromagnetic", "kind_of_order_is_decided_in_this_method": true, "net_moment_μB_per_formula_unit": 0.0, "formation_energy_with_spin_orbit_eV_per_atom": -2.433, "band_gap_with_spin_orbit_eV": 1.76, "dimensions_of_bonding": 3, "is_polar": false, "nearest_neighbours_Å": {"Np–O": 2.06, "Sn–O": 2.06, "Na–O": 2.37}, "neighbours": {"Na": "8 O at 2.37 to 2.82 Å [2 more O at 3.25 to 3.26 Å]", "Np": "6 O at 2.06 Å [NpO₆ octahedron]", "Sn": "6 O at 2.06 Å [SnO₆ octahedron]", "O1": "1 Sn at 2.06 Å, 1 Np at 2.06 Å and 2 Na at 2.37 and 2.55 Å", "O2": "1 Np at 2.06 Å, 1 Sn at 2.06 Å and 3 Na (1 at 2.40, 1 at 2.71 and 1 at 2.82 Å)", "O3": "1 Sn at 2.06 Å, 1 Np at 2.06 Å and 3 Na (1 at 2.40, 1 at 2.72 and 1 at 2.80 Å)"}, "shortest_distances_of_other_pairs_Å": {"Na–Sn": 3.3, "Na–Np": 3.31, "Na–Na": 3.92, "Np–Sn": 3.99}, "lowest_mixture_of_other_formulas": [{"formula": "Na2NpO4", "space_group": "Pbam", "share_of_atoms": 0.7, "formation_energy_eV_per_atom": -2.678, "structure_is_by_analogy": true}, {"formula": "SnO2", "space_group": "P4_2/mnm", "share_of_atoms": 0.3, "formation_energy_eV_per_atom": -1.869, "structure_is_from": "the Materials Project"}], "energy_above_that_mixture_meV_per_atom": 29}, "notes_on_the_results": {"notes": ["Through its 8 O, Na shares faces with 1 Np and 1 Sn, edges with 4 Na, 2 Np and 2 Sn, and corners with 6 Na, 1 Np and 1 Sn. Through its 6 O, Np shares faces with 2 Na, edges with 4 Na, and corners with 2 Na and 6 Sn. Through its 6 O, Sn shares faces with 2 Na, edges with 4 Na, and corners with 2 Na and 6 Np.", "The band gap is direct, at the zone-boundary point k = (0, 0.5, 0.5). r²SCAN puts the filled 5f levels of neptunium too high and the empty ones too low, so the real gap may be much wider than r²SCAN's, as it was by 1.5 to 2 eV in our tests of three dioxides. Here k is in the reciprocal axes of the conventional cell."]}, "run_times": {"relaxation_and_ground_state": ["The learned potential PET-OMat, first guess at the structure, which DFT may not use (20 atoms): 7 s on 4 vCPUs (Intel Xeon).", "r²SCAN single point, 4 runs (20 atoms): from 9 s (36 k-points, light settings) to 55 s (36 k-points, spin-polarised) on 4 vCPUs (Intel Xeon), summing to 2.1 min.", "r²SCAN single point, 17 runs (spin-polarised): from 9 s (40 atoms, 16 k-points, light settings) to 1.9 min (20 atoms, 150 k-points) on 16 vCPUs, summing to 12 min.", "r²SCAN relaxation (20 atoms, 36 k-points, spin-polarised, 6 steps): 27 s on 16 vCPUs (AMD EPYC).", "r²SCAN single point with band energies, 3 runs (20 atoms, spin-polarised): from 32 s (24 k-points, bands at 12 k-points) to 2.3 min (150 k-points, bands at 153 k-points) on 16 vCPUs, summing to 3.4 min.", "r²SCAN+SOC single point with band energies, 2 runs (20 atoms, 24 k-points): 41 s (bands at 12 k-points) and 7.4 min (with a search for the band edges over many further k-points) on 16 vCPUs.", "Together these used 6.6 vCPU-hours."]}}